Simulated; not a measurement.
{"formula": "RuGa3", "space_group": "P4_2/mnm", "property": "point defect", "of": {"defect": "Al on Ga's site", "site": ["Ga", "8j", 0.3455, 0.3455, 0.2655]}, "method": {"name": "HSE06 supercell at one k-point, with the atoms held where r²SCAN left them after a search in PBEsol, and corrected for its size", "program": "VASP 6.6.1, with our DFT code for the band gap and the permittivities, and pydefect 0.10.1 for the correction", "known_error": "This sort of defect wasn't checked systematically, but donors' levels deeper than 0.1 eV were 0.3 eV from measured ones on average, and anion vacancies' 0.5 eV."}, "notes": ["An electron that might trap itself beside it wasn't sought. Only the nearest neighbours are listed, so longer bonds may be left out.", "The remaining notes are on the crystal's structure and ground state.", "In an intermetallic compound, boride, carbide or silicide of a transition metal, the gap in r²SCAN can be too wide as well as too narrow."], "values": {"host_band_gap_eV": 0.8, "stable_charges": [0], "transition_levels": []}, "structure": {"cell": {"a": 6.461, "c": 6.727}, "sites": [["Ru", "4f", 0.1598, 0.1598, 0], ["Ga", "4c", 0, 0.5, 0], ["Ga", "8j", 0.3455, 0.3455, 0.2655]], "relaxed_in": "r²SCAN", "starting_structure": "a measured one from the Crystallography Open Database"}, "ground_state": {"method": "r²SCAN", "program": "our DFT code", "energy_above_hull_meV_per_atom": 0, "magnetic_order": "none"}, "notes_on_the_results": {"notes": ["Charges from +2 to −2 were calculated, in a supercell of 64 atoms whose images lie 11.3 Å apart. There, at one mean-value k-point, away from Γ, VASP relaxed 16 defect structures with PBEsol, and then, with r²SCAN, the best at each charge that the defect held. A relaxation stops, often at its first step in the second functional, once it is predicted to gain under 4 meV more in the first or 8 meV in the second, and that gain is counted. One that runs out of steps may have up to 50 meV left. The size correction (after Kumagai and Oba) uses a static permittivity of 31 to 40 by axis. Of two sites it is on the one that is lowest at a charge of 0, by 0.14 eV in PBEsol. Its other charges were started only there, and on another site its levels may differ.", "VASP then ran HSE06 on two of the defect's structures and on the perfect cell, with the atoms held. Those are the states that were stable in r²SCAN or might become so, and the hybrid hasn't tested any other charge. The valence-band top is the perfect cell's highest level, moved by r²SCAN's step from its k-point to the true top, and the gap of 0.8 eV is HSE06's by our DFT code.", "The defect is neutral at every Fermi level, with no level found in the gap. No positive state was found to be stable in the gap. No negative state was found to be stable in the gap (though the crossing (0/−2) lies only 0.25 eV inside the conduction band).", "Counting from the valence-band top, the study from r²SCAN's energies, in the same gap, has no level in the gap.", "At a charge of 0, it has 3 Ru at 2.46 to 2.56 Å and 3 Ga at 2.82 to 2.91 Å, where Ga had 3 Ru at 2.46 to 2.57 Å and 3 Ga at 2.82 to 2.91 Å."]}, "run_times": {"this_property": ["Our DFT code, r²SCAN single point (16 atoms, 36 k-points): 17 s on 4 vCPUs (Intel Xeon).", "Our DFT code, HSE06 single point with band energies (16 atoms, 54 k-points, bands at 5 k-points): 3.5 min on 16 vCPUs (Intel Xeon).", "Our DFT code, r²SCAN single point with band energies (16 atoms, 5×5×5 k-mesh, bands at 4 k-points): 21 s on 4 vCPUs (Intel Xeon Platinum 8259CL).", "Our DFT code, r²SCAN DFPT Γ-point phonons, permittivity and Born charges with their ground state (16 atoms, 5×5×5 k-mesh, further k-points of its own for the field's response): 2.9 min on 16 vCPUs (AMD EPYC).", "pydefect, finite-size charge corrections, 14 runs: 2 to 3 s each on 4 vCPUs, summing to 39 s.", "Its runs, timed or not, include those on the perfect crystal, and the semilocal search for the defect's structures."]}}